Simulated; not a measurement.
{"fragment": "cyclo[CCHCHCHCH]", "formula": "C5H4", "covered_by": "Ti(Cp)*, 4 in the cell, or 2.2 a nm²", "abbreviations": {"Cp": "cyclopentadienyl, C5H5"}, "face": "C54-TiSi₂(111)", "about": "Part of a network of reactions for the thermal atomic layer deposition of TiSi2 on itself. The slab was cut from the crystal at rev-vdW-DF2's lattice (a = 4.805, b = 8.267, c = 8.541 Å), and is 6.9 Å thick, with its lowest 42% of atoms held and Si outermost. In rev-vdW-DF2 it had the lowest surface energy of 26 endings of 9 low-index faces that aren't polar, each in its smallest cell, at chemical potentials midway between those of the film's equilibria with its two neighbouring solids. In rev-vdW-DF2's tests of this slab with Cl, CO and an adatom, a finer k-mesh than the energies' moved an energy of adsorption by up to 0.01 eV (1.1%), a wider cell (where the site was the same) by 0.006 eV (0.5%), and more held layers by 0.04 eV (3.5%), where the percentages are of those energies' mean size. The film is taken to be this form of the crystal, though it may grow in another, or be amorphous.", "method": "Plane-wave PAW DFT in our DFT code. rev-vdW-DF2 made the structures and vibrations, from starts that learned potentials proposed, and r²SCAN+rVV10, optB88-vdW and RPBE are single points on those structures. optB88-vdW is close kin to rev-vdW-DF2, so their agreement shows little. RPBE has no dispersion, so it binds large fragments too weakly, to the slab and to each other. A star marks what is adsorbed. Energies are electronic, with no zero-point energy unless they say so. PET-MAD ran with D3 dispersion. The slab is Ti32Si64, with its lowest 40 atoms held, in a cell of 1.82 nm² by 25 Å, with a dipole correction. Its k-mesh is 2×2 shifted for structures and 2×2 shifted for energies, which are extrapolated from a Gaussian smearing of 0.2 eV. Each energy had a search for lower electronic states. rev-vdW-DF2's also tested for a magnet, and the other methods have spin only where it found one. In a bond or a structure the slab's atoms are marked (s) and the layer's (l), and z is from the slab's highest atom under the layer alone. Atoms count as bonded within 1.22 times the sum of their covalent radii plus 0.1 Å, and hollows of different stacking aren't told apart. Wavenumbers are with the slab held still, so by the reduced mass the stretch of a bond to one of its atoms is too low, by up to about half where that atom is much the lighter. The layer is held still too, so the stretch of a heavy atom's bond to one of its light atoms can be several times too low. The layer's copies are spectators, and whatever the equation names is added to them. Every structure has that same count, which stay whole on the slab but are arranged anew, and its energy is taken against the layer alone, as its own search arranged it, which needn't be the lowest way. What is added can squeeze the spectators into the rest of a small cell, which can cost more than on a wide face at this coverage. Only a metal atom that is added, bare or in a complex, may bond to spectators, and not if one of its ligands is their like. Any other bond to one counts as another species, and so as another step. Whether such a layer would form, or last at a process's temperature, isn't tested here.", "the_layer_alone_in_rev-vdW-DF2": {"copies_by_their_bonds": {"Ti to 4 Si and 1 Ti": 4}}, "known_errors": ["Against 9 binding energies of H, O and small molecules on Ru, Rh and Ir, derived from measurements, the mean absolute error was 0.33 eV (29% of the mean size) in rev-vdW-DF2, 0.49 (43%) in r²SCAN+rVV10, 0.33 (29%) in optB88-vdW and 0.29 (25%) in RPBE. In rev-vdW-DF2, all of them were too strong. RPBE's error is mostly that of NH₃ and two alkanes, which it binds too weakly or not at all. In rev-vdW-DF2, 7 differences between them of over 0.2 eV (0.61 on average) were 25% off, and 100% had the right sign. So rev-vdW-DF2 missed our pass mark (0.2 eV and 25%, with differences under 50% off and 85% right in sign). Trends between faces are barely tested. No measured case had a halogen, a precursor or a large ligand, or was on Mo or a compound.", "That check is of clean faces. Among spectators only two values were checked, water's binding among O on Ru and CO's barrier to burning among O on Rh (with 0.44 of a layer, against the measured 0.5), and the mean absolute error was 0.18 eV (20% of the mean size) in rev-vdW-DF2, 0.33 (37%) in r²SCAN+rVV10, 0.18 (21%) in optB88-vdW and 0.27 (30%) in RPBE. These are too few for a pass.", "A lower arrangement may exist. A fragment that is no step's reactant has seldom had such a start.", "Of 161 random states and tops on covered faces, a search twice as long from another seed found one lower by over 0.1 eV for 29 (18%), by 1.12 eV at most, and only a higher one for 25. It found one for 1 of the 2 that had none.", "In 14 random cases with no spin in the narrower cells, VASP's r²SCAN+rVV10 gave the saddles' heights over their two ends within 0.008 eV of this program's on average (1.0% of their mean size), and 0.04 eV at worst."], "search": "The learned potential PET-MAD relaxed 72 starts, and then 32 changes to the lowest. Some were set aside, as it bonded to a spectator (24 starts); a spectator broke up (11 starts); one of the slab's atoms left its site (2 starts). Another learned potential relaxed the lowest again. DFT relaxed 4 of the proposed structures.", "reaction": "5 CH4(g) → cyclo[CCHCHCHCH]* + 8 H2(g)", "its_energy_eV": {"covered": {"rev-vdW-DF2": 6.34, "r²SCAN+rVV10": 7.17, "optB88-vdW": 6.22, "RPBE": 8.09, "range": "1.87 eV, 27% of their mean size (0.95 eV without RPBE)", "signs": "agree"}, "clean": {"rev-vdW-DF2": 5.61, "r²SCAN+rVV10": 6.45, "optB88-vdW": 5.58, "RPBE": 7.21}}, "rise_from_the_clean_face_eV": {"rev-vdW-DF2": 0.73, "r²SCAN+rVV10": 0.72, "optB88-vdW": 0.64, "RPBE": 0.88, "range": "0.24 eV, 32% of their mean size (0.09 eV without RPBE)", "signs": "agree"}, "in_rev-vdW-DF2": {"bonded": "C to 1 Si and 1 Ti", "bonded_on_the_clean_face": "C to 1 Si and 1 Ti; C to 1 Ti (×4)", "bonds_to_the_slab_Å": {"C1–Si(s)": [1.86], "C1–Ti(s)": [2.49]}, "own_bonds_Å": {"C1–C2": 1.45, "C2–H3": 1.09, "C2–C4": 1.39, "C4–H5": 1.09, "C4–C6": 1.43, "C6–H7": 1.09, "C1–C8": 1.46, "C6–C8": 1.39, "C8–H9": 1.09}, "bader_charge_e": -1.19, "bader_charges_e": {"C1": -0.93, "C2": -0.07, "H3": 0.01, "C4": -0.06, "H5": 0.02, "C6": -0.08, "H7": 0.02, "C8": -0.1, "H9": 0.01}, "work_function_eV": {"the_layer_alone": 4.11, "with_it": 4.26}, "wavenumbers_cm-1": "62 134 149 179 215 330 590 623 705 720 815 838 845 868 988 1029 1050 1119 1137 1266 1342 1385 1458 3082 3088 3101 3113", "to_the_nearest_spectators_Å": ["C6–H(l) 2.27", "C4–H(l) 2.51", "C8–H(l) 3.32"], "structure_Å": "C1 0.00 0.00 1.38; C2 -0.92 0.57 2.35; H3 -1.69 1.30 2.11; C4 -0.59 0.10 3.61; H5 -1.10 0.36 4.54; C6 0.55 -0.76 3.49; H7 1.06 -1.24 4.32; C8 0.89 -0.86 2.15; H9 1.74 -1.40 1.74; Ti(s) -1.18 -0.08 -0.82; Si(s) 0.97 1.18 0.32; H(l) -1.10 -2.25 3.06; H(l) 1.27 1.71 3.10; H(l) 0.85 -4.10 2.89"}, "notes": ["Some of the clean face's values are from a cell of another width."], "doubts": ["Some of these results are doubtful; see the notes after them."], "notes_on_the_results": {"doubts": ["cyclo[CCHCHCHCH]* on the clean face moves an atom of the slab by 1.14 Å, so it doesn't simply lie on the face as that was cut."]}, "run_times": ["a search for a fragment's layers with the learned potential PET-MAD (206 atoms): 5,120 s on 16 vCPUs (AMD EPYC).", "anneals by molecular dynamics, and relaxations with a learned potential, and not DFT (140 atoms): 106 s on one shared H100.", "relaxations with a learned potential, and not DFT, 2 runs (140 to 149 atoms): 2 to 3 s each on one shared H100.", "rev-vdW-DF2 relaxation of a slab in our DFT code, 7 runs (140 to 149 atoms): 388 to 1,603 s each on 16 vCPUs (AMD EPYC, Intel Xeon).", "rev-vdW-DF2 single point on a slab in our DFT code, with a search for lower electronic states, 3 runs (140 to 149 atoms): 41 to 1,070 s each on 16 vCPUs (AMD EPYC, Intel Xeon).", "a search for a fragment's poses with the learned potential PET-MAD (105 atoms): 978 s on 16 vCPUs (Intel Xeon).", "a search for a fragment's poses among spectators with the learned potential PET-MAD (149 atoms): 784 s on 16 vCPUs (AMD EPYC).", "r²SCAN+rVV10 single point on a slab in our DFT code, with a search for lower electronic states, 2 runs (140 to 149 atoms): 176 to 179 s each on 16 vCPUs (AMD EPYC, Intel Xeon).", "optB88-vdW single point on a slab in our DFT code, with a search for lower electronic states, 2 runs (140 to 149 atoms): 63 to 163 s each on 16 vCPUs (AMD EPYC, Intel Xeon).", "RPBE single point on a slab in our DFT code, with a search for lower electronic states, 2 runs (140 to 149 atoms): 43 to 48 s each on 16 vCPUs (AMD EPYC, Intel Xeon).", "rev-vdW-DF2 force constants of an adsorbate by finite differences in our DFT code, 2 runs (149 atoms): 719 to 1,237 s each on 16 vCPUs (Intel Xeon)."]}